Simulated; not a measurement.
{"formula": "HfCr6Ge6", "space_group": "Amm2", "property": "magnetic moments under pressure", "method": {"name": "r²SCAN, from cells of slightly less and more volume with the shape and atoms relaxed, at 0 K", "program": "dft", "known_error": "In our tests of r²SCAN on three strongly magnetic metals, the net moment's fall with pressure was within 12% of the measured one in two of them, but three times too small in YFe₂, and in 29 crystals whose d ln m/d ln V was 1 or more, another meta-GGA found no magnetic order in half, and typically differed by a factor of two in the rest."}, "notes": ["r²SCAN can give V, Cr or Mn moments that are too large, or that the real metal lacks, and may then make it far too soft. In one test, on ten metals in which a third or more of the atoms were of those elements and had at least 1 μB, three bulk moduli were 24 to 43% below the measured ones, and the rest within 18%.", "The values leave out spin–orbit coupling.", "The remaining notes are on the crystal's structure and ground state.", "r²SCAN puts the magnetic metals Cr, Fe and Co too low in energy beside many of their compounds, so one that has been made can seem unstable, most of all where that element is among its competing phases.", "A non-collinear magnetic order, of which none was calculated, may be lower.", "r²SCAN can give a metal moments that are too large, or that the real one lacks, and can choose the wrong order."], "values": {"log_moment_slope_with_log_volume": 2.36, "hydrostatic_bulk_modulus_GPa": 88.4}, "structure": {"cell": {"a": 8.253, "b": 9.136, "c": 5.152}, "sites": [["Hf", "2a", 0, 0, 0], ["Cr", "4c", 0.2487, 0, 0.486], ["Cr", "8f", 0.2501, 0.2435, 0.2668], ["Ge", "4c", 0.3408, 0, 0.984], ["Ge", "4d", 0, 0.1637, 0.5146], ["Ge", "4e", 0.5, 0.1618, 0.5175]], "relaxed_in": "r²SCAN", "starting_structure": "a calculated one, made by putting other elements into a structure from the Materials Project or the Crystallography Open Database and relaxing it with the learned potential PET-OMat"}, "ground_state": {"method": "r²SCAN", "program": "dft", "energy_above_hull_meV_per_atom": 14, "magnetic_order": "antiferromagnetic"}, "notes_on_the_results": {"notes": ["With 2% less and more volume (steps of 0.02 in ln V), and the shape and atoms relaxed, in the same magnetic order, the pressure changes by +1.88 and −1.66 GPa, which is a bulk modulus of 88.4 GPa. Each 1% of volume changes a by 0.21%, b by 0.41% and c by 0.38%.", "The integral of the spin density's size, which is 1.36 μB per atom, changes by −4.79% when squeezed and by +4.65% when stretched, so d ln m/d ln V is 2.36.", "The remaining notes are on the crystal's structure and ground state.", "The crystal's relaxation began in space group P6/mmm with 13 atoms in the primitive cell, and didn't keep that symmetry."]}, "run_times": {"this_property": ["r²SCAN relaxation in a fixed cell, 6 runs (26 atoms, 224 k-points, spin-polarised): from 77 s (4 steps) to 3.8 min (5 steps) on 16 vCPUs, summing to 13 min."]}}